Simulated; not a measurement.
{"formula": "Y2MnIr4Ge3", "space_group": "P-4m2", "property": "Bader charges", "method": {"name": "r²SCAN, with Bader's analysis of the density", "program": "our DFT code", "known_error": "In our tests on over 100 crystals, our DFT code's and VASP's mean charges of an element differed by 0.01 e in the median, and by about 0.3 e at most, in perchlorates, where our DFT code's match a calculation with all the electrons."}, "notes": ["Sites are numbered by element in the order of the structure's list, and are given only where an element's atoms differ by 0.05 e or more.", "A Bader charge is not an oxidation state: in a salt it's usually smaller, and in an alloy it also counts how the atoms share the space.", "Our own script averages the atoms' charges, and gives any maximum of the density on a bond between two like atoms of a non-metal or metalloid to those atoms.", "Electrons between the atoms, as in an electride, count as an atom's unless the density has a maximum there.", "The values leave out spin–orbit coupling.", "The remaining notes are on the crystal's structure and ground state.", "r²SCAN can give a metal moments that are too large, or that the real one lacks, and can choose the wrong order."], "values": {"mean_charges_e": {"Y": 1.84, "Mn": 0.74, "Ir": -1.28, "Ge": 0.24}, "charges_of_unlike_sites_e": {"Ir1": -0.94, "Ir2": -0.96, "Ir3": -1.61}, "mean_basin_volumes_Å3": {"Y": 15.0, "Mn": 11.8, "Ir": 22.8, "Ge": 14.6}}, "structure": {"cell": {"a": 4.133, "c": 10.348}, "sites": [["Y", "2g", 0, 0.5, 0.2557], ["Mn", "1a", 0, 0, 0], ["Ir", "1c", 0.5, 0.5, 0.5], ["Ir", "1d", 0, 0, 0.5], ["Ir", "2g", 0, 0.5, 0.865], ["Ge", "1b", 0.5, 0.5, 0], ["Ge", "2g", 0, 0.5, 0.6316]], "relaxed_in": "r²SCAN", "starting_structure": "a calculated one from the Alexandria database"}, "ground_state": {"method": "r²SCAN", "program": "our DFT code", "energy_above_hull_meV_per_atom": 39, "magnetic_order": "antiferromagnetic"}, "run_times": {"this_property": ["Our DFT code, r²SCAN single point with Bader charges (20 atoms, 243 k-points, spin-polarised): 75 s on 16 vCPUs (Intel Xeon)."]}}